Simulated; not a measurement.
{"series": "The ions of WFₙCl4, in the gas", "what_changes": "the number of F ligands, n", "about": "These values are gathered from the members' own records, and the series may have further members that aren't given here. A pair of members is compared in the methods that have both. The methods disagree on it if two put it in opposite orders, each by more than any stated margin, and it's otherwise too close to tell if one is within that margin. Signs are counted likewise. A percentage is null where the mean size is within the margin. Agreement between methods doesn't show that they're right.", "quantities": [{"quantity": "the vertical ionisation energy, in eV", "methods_and_checks": ["Single points in PySCF, in a triple-zeta basis with diffuse functions (quadruple zeta for CCSD(T)), on ωB97X-D3(BJ) structures, with a shared spin–orbit shift and, unless the value is vertical, zero-point energy. A member may never have been made. The check that follows covers only the members that are marked as within it. On 24 measured vertical ionisation energies of transition metals' compounds (d⁰ and d¹⁰ halides and oxides, metallocenes and two carbonyls), ωB97M-V is off by a mean of 0.22 eV (2.3%), which passes the limit of 5% that was set beforehand, as do its trends."], "members": [{"member": "WCl4", "ωB97M-V": 8.52, "PBE0-D3(BJ)": 8.37, "r²SCAN-D4": 8.2, "B2GP-PLYP-D3(BJ)": 8.2, "CCSD(T)": 8.32}, {"member": "WFCl4", "ωB97M-V": 9.17, "PBE0-D3(BJ)": 8.88, "r²SCAN-D4": 8.59, "B2GP-PLYP-D3(BJ)": 8.68, "CCSD(T)": 8.88}, {"member": "WF2Cl4", "ωB97M-V": 11.51, "PBE0-D3(BJ)": 11.07, "r²SCAN-D4": 10.79, "B2GP-PLYP-D3(BJ)": 11.4, "CCSD(T)": 11.34}], "agreement": {"margin": 0.05, "all methods": {"on_each_member's_sign": {"agree": 3, "disagree": 0}, "on_each_pair's_order": {"agree": 3, "disagree": 0}}, "PBE0-D3(BJ) against ωB97M-V": {"on_each_member's_sign": {"agree": 3, "disagree": 0}, "on_each_pair's_order": {"agree": 3, "disagree": 0}, "mean_difference": -0.293, "mean_absolute_difference_as_percent_of_the_mean_size": 3.0, "mean_absolute_difference_in_changes_between_members_as_percent_of_their_mean_size": 9.7}, "r²SCAN-D4 against ωB97M-V": {"on_each_member's_sign": {"agree": 3, "disagree": 0}, "on_each_pair's_order": {"agree": 3, "disagree": 0}, "mean_difference": -0.54, "mean_absolute_difference_as_percent_of_the_mean_size": 5.5, "mean_absolute_difference_in_changes_between_members_as_percent_of_their_mean_size": 13.4}, "B2GP-PLYP-D3(BJ) against ωB97M-V": {"on_each_member's_sign": {"agree": 3, "disagree": 0}, "on_each_pair's_order": {"agree": 3, "disagree": 0}, "mean_difference": -0.307, "mean_absolute_difference_as_percent_of_the_mean_size": 3.2, "mean_absolute_difference_in_changes_between_members_as_percent_of_their_mean_size": 12.7}, "CCSD(T) against ωB97M-V": {"on_each_member's_sign": {"agree": 3, "disagree": 0}, "on_each_pair's_order": {"agree": 3, "disagree": 0}, "mean_difference": -0.22, "mean_absolute_difference_as_percent_of_the_mean_size": 2.3, "mean_absolute_difference_in_changes_between_members_as_percent_of_their_mean_size": 4.0}}}, {"quantity": "the adiabatic ionisation energy, in eV", "methods_and_checks": ["Single points in PySCF, in a triple-zeta basis with diffuse functions (quadruple zeta for CCSD(T)), on ωB97X-D3(BJ) structures, with a shared spin–orbit shift and, unless the value is vertical, zero-point energy. A member may never have been made. Each ion has the lowest form that any start reached. Other isomers weren't searched for, and may lie lower. The check that follows covers only the members that are marked as within it. On 23 measured adiabatic ionisation energies of transition metals' compounds (small oxides, carbonyls, Cp compounds and three monofluorides), ωB97M-V is off by a mean of 0.22 eV (2.9%), which passes the limit of 5% that was set beforehand, as do its trends."], "members": [{"member": "WCl4", "ωB97M-V": 8.25, "PBE0-D3(BJ)": 8.09, "r²SCAN-D4": 7.96, "B2GP-PLYP-D3(BJ)": 7.98, "CCSD(T)": 8.13}, {"member": "WFCl4", "ωB97M-V": 8.83, "PBE0-D3(BJ)": 8.6, "r²SCAN-D4": 8.37, "B2GP-PLYP-D3(BJ)": 8.46, "CCSD(T)": 8.66}, {"member": "WF2Cl4", "ωB97M-V": 10.43, "PBE0-D3(BJ)": 10.34, "r²SCAN-D4": 10.32, "B2GP-PLYP-D3(BJ)": 10.43, "CCSD(T)": 10.49}], "agreement": {"margin": 0.05, "all methods": {"on_each_member's_sign": {"agree": 3, "disagree": 0}, "on_each_pair's_order": {"agree": 3, "disagree": 0}}, "PBE0-D3(BJ) against ωB97M-V": {"on_each_member's_sign": {"agree": 3, "disagree": 0}, "on_each_pair's_order": {"agree": 3, "disagree": 0}, "mean_difference": -0.16, "mean_absolute_difference_as_percent_of_the_mean_size": 1.7, "mean_absolute_difference_in_changes_between_members_as_percent_of_their_mean_size": 6.4}, "r²SCAN-D4 against ωB97M-V": {"on_each_member's_sign": {"agree": 3, "disagree": 0}, "on_each_pair's_order": {"agree": 3, "disagree": 0}, "mean_difference": -0.287, "mean_absolute_difference_as_percent_of_the_mean_size": 3.1, "mean_absolute_difference_in_changes_between_members_as_percent_of_their_mean_size": 16.1}, "B2GP-PLYP-D3(BJ) against ωB97M-V": {"on_each_member's_sign": {"agree": 3, "disagree": 0}, "on_each_pair's_order": {"agree": 3, "disagree": 0}, "mean_difference": -0.213, "mean_absolute_difference_as_percent_of_the_mean_size": 2.3, "mean_absolute_difference_in_changes_between_members_as_percent_of_their_mean_size": 17.0}, "CCSD(T) against ωB97M-V": {"on_each_member's_sign": {"agree": 3, "disagree": 0}, "on_each_pair's_order": {"agree": 3, "disagree": 0}, "mean_difference": -0.0767, "mean_absolute_difference_as_percent_of_the_mean_size": 1.3, "mean_absolute_difference_in_changes_between_members_as_percent_of_their_mean_size": 10.6}}}, {"quantity": "the adiabatic electron affinity, in eV", "methods_and_checks": ["Single points in PySCF, in a triple-zeta basis with diffuse functions (quadruple zeta for CCSD(T)), on ωB97X-D3(BJ) structures, with a shared spin–orbit shift and, unless the value is vertical, zero-point energy. A member may never have been made. Each ion has the lowest form that any start reached. Other isomers weren't searched for, and may lie lower. The check that follows covers only the members that are marked as within it. On 36 measured adiabatic electron affinities of transition metals' compounds (mostly oxides and carbonyls, with only two halides), ωB97M-V is off by a mean of 0.20 eV (9.8%), which passes the limit of 12% that was set beforehand, as do its trends."], "members": [{"member": "WCl4", "ωB97M-V": 2.3, "PBE0-D3(BJ)": 2.12, "r²SCAN-D4": 1.97, "B2GP-PLYP-D3(BJ)": 2.1, "CCSD(T)": 2.26}, {"member": "WFCl4", "ωB97M-V": 3.38, "PBE0-D3(BJ)": 3.12, "r²SCAN-D4": 2.93, "B2GP-PLYP-D3(BJ)": 3.11, "CCSD(T)": 3.29}, {"member": "WF2Cl4", "ωB97M-V": 4.44, "PBE0-D3(BJ)": 4.07, "r²SCAN-D4": 3.81, "B2GP-PLYP-D3(BJ)": 4.04, "CCSD(T)": 4.26}], "agreement": {"margin": 0.05, "all methods": {"on_each_member's_sign": {"agree": 3, "disagree": 0}, "on_each_pair's_order": {"agree": 3, "disagree": 0}}, "PBE0-D3(BJ) against ωB97M-V": {"on_each_member's_sign": {"agree": 3, "disagree": 0}, "on_each_pair's_order": {"agree": 3, "disagree": 0}, "mean_difference": -0.27, "mean_absolute_difference_as_percent_of_the_mean_size": 8.0, "mean_absolute_difference_in_changes_between_members_as_percent_of_their_mean_size": 8.9}, "r²SCAN-D4 against ωB97M-V": {"on_each_member's_sign": {"agree": 3, "disagree": 0}, "on_each_pair's_order": {"agree": 3, "disagree": 0}, "mean_difference": -0.47, "mean_absolute_difference_as_percent_of_the_mean_size": 13.9, "mean_absolute_difference_in_changes_between_members_as_percent_of_their_mean_size": 14.0}, "B2GP-PLYP-D3(BJ) against ωB97M-V": {"on_each_member's_sign": {"agree": 3, "disagree": 0}, "on_each_pair's_order": {"agree": 3, "disagree": 0}, "mean_difference": -0.29, "mean_absolute_difference_as_percent_of_the_mean_size": 8.6, "mean_absolute_difference_in_changes_between_members_as_percent_of_their_mean_size": 9.3}, "CCSD(T) against ωB97M-V": {"on_each_member's_sign": {"agree": 3, "disagree": 0}, "on_each_pair's_order": {"agree": 3, "disagree": 0}, "mean_difference": -0.103, "mean_absolute_difference_as_percent_of_the_mean_size": 3.1, "mean_absolute_difference_in_changes_between_members_as_percent_of_their_mean_size": 6.5}}}, {"quantity": "the peak of the total cross section for ionisation by electrons, in Å²", "methods_and_checks": ["The binary-encounter-Bethe (BEB) model, on PySCF's Hartree–Fock orbitals with its threshold moved to DFT's ionisation energy, or on G₀W₀'s levels from ωB97X-D3(BJ). Both have core potentials beyond Ne. On 1 measured peak cross section of a transition metal's compound, BEB on Hartree–Fock's levels is off by 0.30 Å² (2.0%), but that is too few to judge."], "members": [{"member": "WCl4", "BEB on Hartree–Fock's levels": 16.0, "BEB on G₀W₀'s levels": 18.6}, {"member": "WFCl4", "BEB on Hartree–Fock's levels": 16.1, "BEB on G₀W₀'s levels": 19.1}, {"member": "WF2Cl4", "BEB on Hartree–Fock's levels": 16.3, "BEB on G₀W₀'s levels": 19.7}], "agreement": {"BEB on G₀W₀'s levels against BEB on Hartree–Fock's levels": {"on_each_member's_sign": {"agree": 3, "disagree": 0}, "on_each_pair's_order": {"agree": 3, "disagree": 0}, "mean_difference": 3.0, "mean_absolute_difference_as_percent_of_the_mean_size": 18.6, "mean_absolute_difference_in_changes_between_members_as_percent_of_their_mean_size": 266.7}}}, {"quantity": "the mean static electronic polarisability, in Å³", "methods_and_checks": ["ωB97M-V without its VV10 term, in PySCF, with all electrons in x2c-TZVPPall and diffuse functions. The polarisability is the electronic part alone, from the dipole in small static fields. The check that follows covers only the members that are marked as within it. On 16 measured polarisabilities (of hydrides, halides, three metallocenes and OsO4), ωB97M-V is off by a mean of 0.31 Å³ (3.6%), which passes the limit of 6% that was set beforehand, as do its trends."], "members": [{"member": "WCl4", "ωB97M-V": 15.3}, {"member": "WFCl4", "ωB97M-V": 15.6}, {"member": "WF2Cl4", "ωB97M-V": 16.7}]}]}